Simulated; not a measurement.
{"formula": "BaCaMgSbP", "space_group": "Cmc2_1", "property": "effective masses", "method": {"name": "r²SCAN+rVV10 without spin–orbit coupling or phonons, as the bare bands' conductivity masses, averaged over each edge's carriers at 300 K", "program": "The DFT code and BoltzTraP2 26.3.1", "known_error": "In our tests against HSE06 with spin–orbit coupling, r²SCAN's mean masses were 8% off for the electrons of 12 semiconductors and 13% off for the holes of nine, which were mostly too light."}, "notes": ["A carrier's mass is the harmonic mean over directions.", "The distance to the next band is the least at one k-point, among the states within 0.1 eV of the edge.", "Spin–orbit coupling on its heavy atoms can change the masses markedly.", "Coordinates of k are in the reciprocal axes of the conventional cell.", "The remaining notes are on the crystal's structure and ground state.", "Without spin–orbit coupling, a narrow gap in r²SCAN+rVV10 of a compound of Sb, Te, Hg or Tl can be too wide as well as too narrow."], "structure": {"cell": {"a": 4.514, "b": 17.364, "c": 7.668}, "sites": [["Ba", "4a", 0, 0.2166, 0], ["Ca", "4a", 0, 0.0333, 0.3654], ["Mg", "4a", 0, 0.4073, 0.1951], ["Sb", "4a", 0, 0.4344, 0.5741], ["P", "4a", 0, 0.1574, 0.6087]], "relaxed_in": "r²SCAN+rVV10", "starting_structure": "a calculated one from the Open Quantum Materials Database"}, "values": {"electron_mass_mₑ": 0.37, "electron_masses_by_direction_mₑ": {"along a": 0.17, "along c": 0.82, "along b": 1.1}, "electron_density_of_states_mass_mₑ": 0.51, "effective_density_of_conduction_states_at_300_K_per_cm3": 9.1e+18, "conduction_bottom_at": "zone-boundary point k = (0, 1, 0)", "distance_to_the_next_conduction_band_eV": 0.83, "hole_mass_mₑ": 0.71, "hole_masses_by_direction_mₑ": {"along a": 0.36, "along c": 1.4, "along b": 1.4}, "hole_density_of_states_mass_mₑ": 0.97, "effective_density_of_valence_states_at_300_K_per_cm3": 2.4e+19, "valence_top_at": "Γ", "distance_to_the_next_valence_band_eV": 0.05}, "ground_state": {"method": "r²SCAN+rVV10", "program": "dft", "energy_above_hull_meV_per_atom": 21, "magnetic_order": "none"}, "run_times": {"this_property": ["r²SCAN+rVV10 single point with band energies (10 atoms, 36 k-points, bands at 40 k-points): 17 s on 4 vCPUs (AMD EPYC).", "r²SCAN+rVV10 single point with band energies, 5 runs (10 atoms, 36 k-points): from 18 s (bands at 98 k-points) to 22 s (bands at 320 k-points) on 16 vCPUs (AMD EPYC), summing to 99 s.", "BoltzTraP2, band interpolation and Boltzmann transport (10 atoms, 6 bands, 581 irreducible k-points): 16 s on 4 vCPUs (AMD EPYC).", "Together these used 29 vCPU-minutes."]}}